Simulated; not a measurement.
{"series": "Capture at the levels of As_Ga–As_Ga in zinc-blende GaAs", "what_changes": "the charge", "about": "These values are gathered from the members' own records, and the series may have further members that aren't given here. A pair of members is compared in the methods that have both. The methods disagree on it if two put it in opposite orders, each by more than any stated margin, and it's otherwise too close to tell if one is within that margin. Signs are counted likewise. A percentage is null where the mean size is within the margin. Agreement between methods doesn't show that they're right.", "quantities": [{"quantity": "the level above the valence band, in eV", "methods_and_checks": ["DFT, in supercells of 120 to 224 sites, with the screened hybrid HSE06, r²SCAN with 1/ε∞ of exact exchange (DD-r²SCAN), the middle-range hybrid HISS and plain r²SCAN. Each has its own band edges and its own curves, along the line between the two charges' minima. A small v is a vacancy. HSE06's levels passed their lab check, missing 55 measured ones, mostly in Si, Ge and GaN, by 0.13 eV on average (10% of the gap), while HISS's and r²SCAN's failed it. HSE06's differences within a host missed by 0.14 eV, nearly their own mean size, its only three in oxides were about 0.4 eV too shallow, and no gate oxide or silicon nitride was checked."], "members": [{"member": "(+3/+2)", "note": "Its own record has further notes. It's outside the gap in HSE06 and r²SCAN.", "HSE06": 0.0, "DD-r²SCAN": 0.02, "HISS": 0.19}, {"member": "(+2/+1)", "note": "+1 is never the stable charge. Its own record has further notes.", "HSE06": 0.81, "DD-r²SCAN": 0.73, "HISS": 0.99, "r²SCAN": 0.52}, {"member": "(+1/0)", "note": "+1 is never the stable charge.", "HSE06": 0.68, "DD-r²SCAN": 0.7, "HISS": 0.87, "r²SCAN": 0.48}]}, {"quantity": "the mean of the two charges' relaxation energies, in eV", "methods_and_checks": ["DFT, in supercells of 120 to 224 sites, with the screened hybrid HSE06, r²SCAN with 1/ε∞ of exact exchange (DD-r²SCAN), the middle-range hybrid HISS and plain r²SCAN. Each has its own band edges and its own curves, along the line between the two charges' minima. A small v is a vacancy. These missed their lab check: 20 in HSE06, mostly in GaN, were too large by 0.17 eV on average (53% of their mean), as an offset and not a factor, though changes within a host were good to 28%."], "members": [{"member": "(+3/+2)", "note": "Its own record has further notes."}, {"member": "(+2/+1)", "note": "+1 is never the stable charge. Its own record has further notes."}, {"member": "(+1/0)", "note": "+1 is never the stable charge."}]}, {"quantity": "the classical barrier to capturing a hole, in eV, where the level is in the gap and the curves give one under 2.5", "methods_and_checks": ["DFT, in supercells of 120 to 224 sites, with the screened hybrid HSE06, r²SCAN with 1/ε∞ of exact exchange (DD-r²SCAN), the middle-range hybrid HISS and plain r²SCAN. Each has its own band edges and its own curves, along the line between the two charges' minima. A small v is a vacancy. These missed their lab check: half of 16 in HSE06 were 0.12 to 2.3 eV where the measured activation energy is under 0.09, so a high one doesn't show that the real capture is slow."], "members": [{"member": "(+3/+2)", "note": "Its own record has further notes.", "DD-r²SCAN": 0.05, "HISS": 0.01}, {"member": "(+2/+1)", "note": "+1 is never the stable charge. Its own record has further notes. HSE06's, DD-r²SCAN's and HISS's rest on an extended curve."}, {"member": "(+1/0)", "note": "+1 is never the stable charge. DD-r²SCAN's, HISS's and r²SCAN's rest on an extended curve.", "r²SCAN": 0.05}]}]}